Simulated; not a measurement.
{"formula": "Ni5ZnB2", "space_group": "Immm", "property": "relaxed structure and formation energy", "method": {"name": "r²SCAN", "program": "dft", "known_error": "On alloys and other crystals with few anions or none in our tests, it missed measured formation enthalpies by 0.05 eV per atom and volumes by 1.5% on average. Its competing phases and elements may have used any of our builds. Put on one zero, their energies agreed within 0.13 meV per atom in nine of ten, but about one magnetic run in fifty ended in another state."}, "notes": ["A learned potential took the relaxation's first steps, and DFT finished it. No distortion of lower symmetry was looked for, except any that an order of spins or orbitals brings, so the crystal may be unstable against one.", "The hull is built from a list of measured and predicted phases of these elements, in the same method. Most of those were relaxed by a learned potential and then loosely by DFT, which in a few left the potential's cell as it was.", "In our tests the cohesive energies of 22 transition metals missed by 0.4 eV per atom on average, and a compound carries its elements' errors in proportion.", "The states at the Fermi level are averaged over about 0.1 eV.", "A label such as Ni1 counts that element's sites, in the structure's order.", "Our list of phases has no other structure of this formula, so none was compared."], "structure": {"cell": {"a": 3.101, "b": 5.045, "c": 10.172}, "sites": [["Ni", "2a", 0, 0, 0], ["Ni", "8l", 0, 0.2577, 0.3475], ["Zn", "2d", 0.5, 0, 0.5], ["B", "4i", 0, 0, 0.1976]], "relaxed_in": "r²SCAN", "before_relaxation": {"source": "a calculated one from the Alexandria database", "space_group": "Immm", "cell": {"a": 3.135, "b": 5.078, "c": 10.34}, "sites": [["Ni", "2a", 0, 0, 0], ["Ni", "8l", 0, 0.257, 0.346], ["Zn", "2d", 0.5, 0, 0.5], ["B", "4i", 0, 0, 0.1958]]}}, "values": {"formation_energy_eV_per_atom": -0.23, "energy_above_hull_meV_per_atom": 52, "cohesive_energy_eV_per_atom": 4.87, "band_gap_eV": 0.0, "states_at_fermi_level_per_eV_per_atom": 0.35, "unenhanced_sommerfeld_coefficient_mJ_per_K2_per_mol_of_atoms": 0.81, "density_g_per_cm3": 7.94, "volume_Å3_per_atom": 9.95, "magnetic_order": "none", "dimensions_of_bonding": 3, "is_polar": false, "nearest_neighbours_Å": {"Ni–B": 2.0, "Ni–Zn": 2.52}, "neighbours": {"Ni1": "2 B at 2.01 Å (180° apart), 8 Ni at 2.51 Å and 2 Zn at 2.52 Å", "Ni2": "3 B (1 at 2.00 and 2 at 2.03 Å), 6 Ni at 2.45 to 2.60 Å and 2 Zn at 2.55 Å", "Zn": "10 Ni (2 at 2.52 and 8 at 2.55 Å)", "B": "7 Ni (2 at 2.00, 1 at 2.01 and 4 at 2.03 Å)"}, "shortest_distances_of_other_pairs_Å": {"Zn–Zn": 3.1}, "lowest_mixture_of_other_formulas": [{"formula": "Ni2B", "space_group": "I4/mcm", "share_of_atoms": 0.433, "formation_energy_eV_per_atom": -0.288, "structure_is_from": "the Materials Project"}, {"formula": "Ni3Zn2B", "space_group": "C2/m", "share_of_atoms": 0.288, "formation_energy_eV_per_atom": -0.283, "structure_is_from": "OQMD"}, {"formula": "Ni20Zn3B6", "space_group": "Fm-3m", "share_of_atoms": 0.279, "formation_energy_eV_per_atom": -0.271, "structure_is_from": "the Materials Project"}], "energy_above_that_mixture_meV_per_atom": 52}, "notes_on_the_results": {"notes": ["The formation energy is relative to ferromagnetic fcc Ni, hcp Zn and α-rhombohedral B.", "No lower state came from starting with parallel spins."]}, "run_times": {"relaxation_and_ground_state": ["The learned potential PET-OMat, first guess at the structure, which DFT may not use (8 atoms): 10 s on 4 vCPUs (AMD EPYC).", "r²SCAN single point, 5 runs (8 atoms): from 9 s (128 k-points, spin-polarised) to 17 s (1,080 k-points) on 4 vCPUs (AMD EPYC), summing to 66 s.", "r²SCAN relaxation (8 atoms, 480 k-points, 6 steps): 10 s on 16 vCPUs (AMD EPYC).", "r²SCAN single point with band energies (8 atoms, 648 k-points, bands at 478 k-points): 14 s on 16 vCPUs (AMD EPYC).", "Together these used 11 vCPU-minutes."]}}